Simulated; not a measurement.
{"formula": "CsTl(BH4)2", "space_group": "R-3m", "property": "band gap under pressure", "method": {"name": "r²SCAN, from cells of slightly less and more volume with the shape and atoms relaxed, at 0 K", "program": "dft", "known_error": "In our tests of r²SCAN on nine mostly stiff crystals without moments, the gap's dE/d ln V was on average 1.0 eV from the measured one and its dE/dP 7 meV per GPa, though a soft crystal's error per GPa can be many times that."}, "notes": ["The slopes leave out spin–orbit coupling, which can change them.", "The remaining notes are on the crystal's structure and ground state.", "The gap in r²SCAN is typically 20 to 30% too narrow, by our tests.", "With spin–orbit coupling a gap in r²SCAN is usually too narrow, so it needn't be nearer the real one than the gap without."], "caution": "Some of these results are doubtful; see the notes after them.", "values": {"gap_slope_with_pressure_meV_per_GPa": -55.9, "gap_slope_with_log_volume_eV": 0.83, "least_direct_gap_slope_with_log_volume_eV": 1.27, "hydrostatic_bulk_modulus_GPa": 14.8}, "structure": {"cell": {"a": 5.018, "c": 24.082}, "sites": [["Cs", "3a", 0, 0, 0], ["Tl", "3b", 0, 0, 0.5], ["B", "6c", 0, 0, 0.2435], ["H", "6c", 0, 0, 0.2945], ["H", "18h", 0.1332, 0.8668, 0.7734]], "relaxed_in": "r²SCAN", "starting_structure": "a calculated one from the Alexandria database"}, "ground_state": {"method": "r²SCAN", "program": "dft", "energy_above_hull_meV_per_atom": 10, "band_gap_eV": 5.0, "band_gap_with_spin_orbit_eV": 4.57, "magnetic_order": "none"}, "notes_on_the_results": {"notes": ["With 2% less and more volume (steps of 0.02 in ln V), and the shape and atoms relaxed, the pressure changes by +0.31 and −0.28 GPa, which is a bulk modulus of 14.8 GPa. Each 1% of volume changes a by 0.28% and c by 0.44%.", "The r²SCAN gap changes by −19 meV when squeezed and by +14 meV when stretched, so dE/d ln V is 0.83 eV and dE/dP is −55.9 meV per GPa.", "The least direct gap changes by −27 meV when squeezed and by +23 meV when stretched, so its dE/d ln V is 1.27 eV and its dE/dP is −86.0 meV per GPa.", "A slope of under 1 eV in the volume is within the method's error, so even its sign is unsure."]}, "run_times": {"this_property": ["r²SCAN relaxation in a fixed cell, 5 runs (12 atoms, 256 k-points): from 5 s (1 step) to 10 s (4 steps) on 16 vCPUs (Intel Xeon), summing to 34 s.", "r²SCAN single point with band energies, 3 runs (12 atoms, 64 k-points, bands at 27 k-points): 7 to 13 s each on 4 vCPUs (Intel Xeon), summing to 27 s.", "Together these used 11 vCPU-minutes."]}}